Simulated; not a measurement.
{"formula": "Cr2Os3Ir3", "space_group": "Pm", "property": "Bader charges", "method": {"name": "r²SCAN, with Bader's analysis of the density", "program": "our DFT code", "known_error": "In our tests on over 100 crystals, our DFT code's and VASP's mean charges of an element differed by 0.01 e in the median, and by about 0.3 e at most, in perchlorates, where our DFT code's match a calculation with all the electrons."}, "notes": ["Sites are numbered by element in the order of the structure's list, and are given only where an element's atoms differ by 0.05 e or more.", "A Bader charge is not an oxidation state: in a salt it's usually smaller, and in an alloy it also counts how the atoms share the space.", "Our own script averages the atoms' charges, and gives any maximum of the density on a bond between two like atoms of a non-metal or metalloid to those atoms.", "Electrons between the atoms, as in an electride, count as an atom's unless the density has a maximum there.", "The values leave out spin–orbit coupling.", "The remaining notes are on the crystal's structure and ground state.", "r²SCAN puts the magnetic metals Cr, Fe and Co too low in energy beside many of their compounds, so one that has been made can seem unstable, most of all where that element is among its competing phases.", "r²SCAN can give a metal moments that are too large, or that the real one lacks, and can choose the wrong order."], "caution": "The crystal's structure or ground state is in some doubt; see the notes after the results.", "structure": {"cell": {"a": 5.394, "b": 4.27, "c": 5.415, "beta": 119.81}, "sites": [["Cr", "1a", 0, 0, 0], ["Cr", "1b", 0.3317, 0.5, 0.675], ["Os", "1a", 0.0038, 0, 0.5129], ["Os", "1a", 0.49, 0, 0.9966], ["Os", "1b", 0.8362, 0.5, 0.6768], ["Ir", "1a", 0.4949, 0, 0.5063], ["Ir", "1b", 0.3254, 0.5, 0.1648], ["Ir", "1b", 0.8305, 0.5, 0.1647]], "relaxed_in": "r²SCAN", "starting_structure": "a calculated one from the Open Quantum Materials Database"}, "values": {"mean_charges_e": {"Cr": 1.02, "Os": -0.14, "Ir": -0.54}, "charges_of_unlike_sites_e": {"Os1": -0.2, "Os2": -0.11, "Os3": -0.12, "Ir1": -0.57, "Ir2": -0.47, "Ir3": -0.58}, "mean_basin_volumes_Å3": {"Cr": 8.7, "Os": 14.8, "Ir": 15.5}}, "ground_state": {"method": "r²SCAN", "program": "our DFT code", "energy_above_hull_meV_per_atom": 54, "magnetic_order": "antiferromagnetic", "kind_of_order_is_decided_in_this_method": false}, "notes_on_the_results": {"notes": ["The remaining notes are on the crystal's structure and ground state.", "The magnetic order is undecided, since the lowest states are too close to rank with confidence."]}, "run_times": {"this_property": ["Our DFT code, r²SCAN single point with Bader charges (16 atoms, 450 k-points, spin-polarised): 2.4 min on 16 vCPUs (AMD EPYC)."]}}